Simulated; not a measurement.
{"formula": "RbInSnCl6", "space_group": "P312", "property": "Mössbauer parameters", "of": {"nucleus": "119Sn"}, "method": {"name": "r²SCAN+rVV10", "program": "dft", "known_error": "In our tests its isomer shifts missed 27 measured ones by 0.12 mm/s on average, and its splittings were typically a quarter off, and too large for tin(II)."}, "notes": ["The parameters are for atoms at rest. Velocities are for the γ ray of 23.87 keV. The splitting has the sign of eQVzz, for the excited level's tabulated quadrupole moment Q of −132 mb (Stone, IAEA, INDC(NDS)-0833, 2021).", "The isomer shift is against CaSnO₃ or SnO₂, from the density at the nucleus by a straight line that is fitted to the measured shifts of 27 sites. How well it ranks similar crystals hasn't been tested.", "Spin–orbit coupling is left out, which can move the gradients at and beside In and Sn. In our tests it moved some heavy elements' by next to nothing, and Bi's in Bi₂Se₃ by over half.", "The remaining notes are on the crystal's structure and ground state.", "The gap of a halide in r²SCAN+rVV10 is typically 25 to 35% too narrow, by our tests."], "values": {"sites": {"Sn": {"isomer_shift_mm_per_s": 4.41, "quadrupole_splitting_mm_per_s": -0.2, "Vzz_1e21_V_per_m2": 2.45, "asymmetry": 0, "Vzz_axis": "along c"}}}, "structure": {"cell": {"a": 7.076, "c": 6.732}, "sites": [["Rb", "1a", 0, 0, 0], ["In", "1d", "1/3", "2/3", 0.5], ["Sn", "1f", "2/3", "1/3", 0.5], ["Cl", "6l", 0.0329, 0.387, 0.2802]], "relaxed_in": "r²SCAN+rVV10", "starting_structure": "a calculated one from the Alexandria database"}, "ground_state": {"method": "r²SCAN+rVV10", "program": "dft", "energy_above_hull_meV_per_atom": 50, "magnetic_order": "none"}, "notes_on_the_results": {"notes": ["By Löwdin's projections, Sn's valence shell holds 1.96 s and 1.27 p electrons, of which the p orbital along the axis of Vzz holds 0.40 electrons, and the two across it 0.43 each on average. These counts move charge from anions to cations, so they compare only between sites with like neighbours, and to about 0.03 electron. In our tests an imbalance of under 0.2 electron followed the gradient poorly. In a few test crystals an s electron was worth about +3.6 mm/s of shift, and a p electron −0.4."]}, "run_times": {"this_property": ["r²SCAN+rVV10 single point with electric field gradients (9 atoms, 150 k-points): 28 s on 4 vCPUs (Intel Xeon).", "r²SCAN+rVV10 single point (9 atoms, 150 k-points): 43 s on 4 vCPUs (Intel Xeon).", "Together these used 4.7 vCPU-minutes."]}}